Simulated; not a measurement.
{"material": "an amorphous solid of 10.0% Ga, 25.0% Ge, 65.0% Se by atoms", "nominal_atomic_percent": {"Ga": 10.0, "Ge": 25.0, "Se": 65.0}, "how_its_cells_were_made": "A learned potential (a NEP) cooled 6 melts of about 100 atoms (starting temperature 1200 K) at 0.7 K/ps, under 0.3 GPa, and another, PET-MAD, annealed them. VASP, in r²SCAN+rVV10 without spin, then relaxed each glass's atoms and volume at 0 K. The melts were cooled under a load, which was chosen to bring six trial glasses near their measured densities. So fast a quench leaves more disorder than a real glass has, and the composition may really crystallise or unmix.", "cell": "Number 6 of 6. One cell's values scatter about the glass's.", "atoms_in_the_cell": {"Ga": 10, "Ge": 25, "Se": 65}, "structure": {"method": "A learned potential's quench, last relaxed in r²SCAN+rVV10 by our DFT code.", "cubic_cell_side_angstrom": 14.344, "positions_angstrom": {"Ga": [[5.21, 12.65, 1.65], [10.51, 4.31, 1.13], [5.95, 6.22, 5.67], [12.13, 0.61, 6.57], [0.7, 3.66, 9.38], [11.84, 7.02, 6.86], [5.16, 9.61, 1.26], [2.2, 0.2, 9.76], [9.04, 4.66, 7.45], [5.9, 10.91, 12.76]], "Ge": [[13.79, 6.41, 1.23], [8.04, 14.2, 13.37], [10.47, 1.56, 12.74], [0.02, 7.16, 8.88], [2.39, 0.71, 2.42], [5.63, 7.81, 12.2], [11.42, 2.91, 9.54], [5.73, 13.96, 8.53], [3.75, 4.17, 3.56], [0.13, 0.1, 7.19], [10.69, 7.74, 14.32], [0.15, 12.46, 10.86], [5.91, 5.61, 9.44], [0.64, 9.12, 12.81], [5.37, 2.04, 1.15], [3.51, 8.33, 4.15], [7.27, 4.03, 2.67], [12.82, 9.97, 1.91], [0.86, 8.47, 5.74], [13.79, 13.45, 3.71], [2.81, 6.01, 11.06], [5.84, 2.87, 7.09], [12.61, 10.04, 12.5], [14.11, 3.2, 1.81], [8.94, 13.44, 7.43]], "Se": [[7.3, 6.47, 7.72], [4.43, 14.14, 10.48], [11.8, 3.2, 13.76], [7.9, 0.39, 9.09], [12.91, 11.23, 3.95], [10.31, 9.25, 12.53], [10.19, 5.88, 5.75], [2.08, 10.19, 4.63], [6.87, 0.08, 1.15], [1.21, 4.95, 0.81], [12.25, 11.82, 10.93], [12.04, 7.47, 9.13], [3.91, 6.84, 9.14], [0.62, 6.99, 11.18], [7.12, 6.14, 11.4], [7.08, 6.18, 3.57], [3.75, 6.68, 13.12], [5.82, 11.61, 7.84], [1.05, 12.63, 8.57], [11.74, 2.84, 7.2], [1.2, 9.0, 8.01], [12.91, 11.47, 0.13], [12.1, 0.69, 4.17], [8.66, 10.14, 4.87], [0.48, 13.9, 1.6], [3.84, 7.8, 1.9], [3.96, 13.63, 3.42], [13.19, 3.81, 10.79], [10.8, 8.75, 2.11], [1.72, 10.83, 11.47], [5.17, 9.66, 10.85], [5.67, 3.25, 9.42], [2.44, 3.73, 11.11], [6.41, 10.94, 2.74], [1.69, 1.84, 8.01], [8.08, 11.27, 8.45], [10.28, 13.91, 14.04], [9.08, 6.05, 0.27], [6.21, 4.11, 0.49], [4.05, 11.48, 14.24], [0.72, 0.27, 11.64], [2.05, 6.59, 4.84], [4.26, 4.47, 6.12], [11.13, 0.79, 10.59], [8.13, 13.66, 5.23], [12.41, 5.05, 2.66], [6.87, 8.9, 13.97], [12.65, 6.69, 13.53], [7.97, 2.94, 6.14], [9.57, 4.37, 9.75], [1.81, 2.53, 3.87], [0.58, 5.28, 7.62], [9.2, 9.63, 7.04], [8.12, 2.03, 12.45], [5.31, 8.51, 5.64], [0.33, 8.46, 1.99], [1.22, 13.5, 5.3], [9.29, 2.85, 2.59], [4.91, 0.73, 6.61], [7.43, 12.48, 11.92], [12.97, 8.05, 5.09], [5.65, 2.36, 3.53], [3.23, 1.57, 0.33], [11.2, 13.07, 7.72], [9.77, 12.17, 4.38]]}}, "density": {"method": "The volume that VASP's r²SCAN+rVV10 gave after the learned potential's quench.", "known_error": "It was about 4% under the measured density in 32 chalcogenide glasses and films.", "g_per_cm3": 4.3}, "thermal_conductivity": {"method": "Calculated by the harmonic theory of Allen and Feldman, in r²SCAN+rVV10 without spin, by our plane-wave PAW DFT code. That relaxed the cell's atoms again at its volume, to 0.003 eV/Å, and found its force constants by perturbation theory, at 420 eV and Γ. They were interpolated to 4×4×4 wavevectors, with the long-ranged forces of the Born charges. A mode's diffusivity sums its couplings to the others by the heat flux, and we gave that sum's delta function a Gaussian's standard deviation of 0.42 meV, which is four spacings of the lower half of the modes. The modes have Bose–Einstein statistics, and the structure is frozen at every temperature. Anharmonicity, the long free paths of sound waves, any electrons' heat and a film's interfaces are left out.", "known_error": "It usually reads low, and it failed its check on changes. For about 35 chalcogenide glasses and films at room temperature, it gave a median of about 0.75 of the measured value, and 0.6 to 1.15 for eight in ten. Most bulk selenides read about 0.7, as did Ge₂Sb₂Te₅, the best-measured film, while one laboratory's films and two Te-rich glasses mostly read high. It followed the changes among bulk Ge–Ga–Se glasses, but among like tellurides it did worse than assuming none. Other temperatures are unchecked, and many such glasses soften or crystallise below 600 K.", "at_300_k_w_per_m_k": 0.163, "along_x_y_and_z_at_300_k_w_per_m_k": [0.178, 0.166, 0.145], "by_temperature_w_per_m_k": {"100 K": 0.142, "150 K": 0.153, "200 K": 0.159, "250 K": 0.161, "300 K": 0.163, "400 K": 0.165, "500 K": 0.166, "600 K": 0.166}}, "dielectric_response": {"method": "Perturbation theory in r²SCAN+rVV10 by our DFT code, on one shifted k-point, with the ions' part from the harmonic modes at Γ. One soft mode can dominate that part in a cell.", "known_error": "These weren't checked against measurements, and defect levels in a quenched cell's gap can inflate them. In 99 chalcogenide cells the electronic constant was a median 6% above that of a method in VASP, and the static one 9%.", "electronic_dielectric_constant": 6.28, "static_dielectric_constant": 9.29, "mean_born_charges_e": {"Ga": 2.38, "Ge": 2.34, "Se": -1.27}}, "run_times": ["r²SCAN+rVV10 relaxation, perturbation theory with a field and Allen–Feldman sums in our DFT code (100 atoms): 3,189 s on 16 vCPUs (AMD EPYC)."]}